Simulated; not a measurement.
{"title": "HF adding across the Si–N back bond (to *NH) of (*N)₂(*NH)SiF, with a second HF as the proton's relay, on β-Si₃N₄(0001) with 6.0 OH and 6.0 NH per nm²", "sort": "addition across a back bond", "process": "chemical etching, by neutral molecules or atoms in a vacuum, with no ions, light or solvent", "equation": "(*N)₂(*NH)SiF + HF(g) + HF(g) → (*N)₂SiF₂···*NH₂ + HF(g)", "notation": "A star marks an atom that is bound to the rest of the solid, a dot a dangling bond, and (g) one molecule or atom in the gas.", "surface": "β-Si₃N₄(0001) with 6.0 OH and 6.0 NH per nm². On the reacting Si atom, F took the place of OH.", "molecules": ["HF, hydrogen fluoride"], "series": [{"series": "A molecule breaks one of a surface atom's bonds (the etchant: HF; the surface: β-Si₃N₄(0001) with 6.0 OH and 6.0 NH per nm²; the site: 1; the bond: to *NH (a back bond); the atom's end groups: F; the atom's bonds to the solid: 3)", "what_changes": "the proton's relay", "here": "HF"}, {"series": "A molecule breaks one of a surface atom's bonds (the etchant: HF; the proton's relay: HF; the surface: β-Si₃N₄(0001) with 6.0 OH and 6.0 NH per nm²; the site: 1; the atom's end groups: F; the atom's bonds to the solid: 3; the kind of bond: one to the solid)", "what_changes": "the bond", "here": "to *NH (a back bond)"}, {"series": "A molecule breaks one of a surface atom's bonds (the etchant: HF; the proton's relay: HF; the surface: β-Si₃N₄(0001) with 6.0 OH and 6.0 NH per nm²; the site: 1; the bond: to *NH (a back bond); the atom's bonds to the solid: 3)", "what_changes": "the atom's end groups", "here": "F"}, {"series": "A molecule breaks one of a surface atom's bonds (the etchant: HF; the proton's relay: HF; the atom's end groups: F; the atom's bonds to the solid: 3; the kind of bond: one to the solid)", "what_changes": "the surface and its site, and where an atom has unlike bonds the one that breaks", "here": "β-Si₃N₄(0001) with 6.0 OH and 6.0 NH per nm²; site 1; (*N)₂(*NH)SiF; bond to *NH (a back bond)"}, {"series": "A molecule breaks one of a surface atom's bonds (the etchant: HF; the proton's relay: HF; the surface: β-Si₃N₄(0001) with 6.0 OH and 6.0 NH per nm²; the site: 1; the atom's end groups at first: F; the kind of bond: one to the solid; the earlier steps' gas: HF)", "what_changes": "the number of earlier steps on that atom, and where an atom has unlike bonds the one that breaks", "here": "0, (*N)₂(*NH)SiF, bond to *NH (a back bond)"}], "method": {"slab": "The slab was cut from the bulk crystal, with five atomic planes. Its lowest layers are held at the bulk's places, and their cut bonds are capped with H. Its top was annealed with the learned potential PET-MAD-S 1.6, and r²SCAN+rVV10 then chose among several forms. For this record DFT relaxed all but the 60 held atoms of the slab's 149 (Si₄₅N₆₀H₃₅O₈F), in a periodic cell of 13.16 by 13.16 Å at 120° (1.50 nm²) that is 25 Å high. The cell's sides and the held atoms' places were set beforehand, with our DFT code, another plane-wave PAW code.", "dft": "Plane-wave PAW DFT in VASP 6.6.1, with a cutoff of 500 eV, the Γ point alone, Gaussian smearing of 0.01 eV and a dipole correction. Each gas is one molecule in a box, at the same cutoff. The PAW datasets are VASP's F_GW_new, H_GW, N_GW_new, O_GW_new and Si, whose projectors are applied in real space on slabs. Structures were converged on r²SCAN+rVV10's own forces, to 0.03 eV/Å unless a doubt says otherwise, by our optimiser, in which a learned potential only chooses the next point. Each energy is then a single point from a fresh start, with its total moment held at a whole number. Where a closed shell on a slab had orbitals that polarise easily, or a narrow gap, a start with opposed moments was tried too, and a triplet if that won, if the gap was narrow or, in r²SCAN+rVV10, if one atom had filled and empty levels close together. A molecule with a small gap was tried at other total moments. Other methods began from r²SCAN+rVV10's moments, and on a slab kept an open shell's total. The lowest state is given, and that search can miss a lower one. The values in HSE06-D3(BJ), rev-vdW-DF2 and RPBE are such single points on r²SCAN+rVV10's structures, and not those methods' own minima or saddles. RPBE has no dispersion term, so can put a state that dispersion binds, as it does a large adsorbed molecule, far too high. Short launches in RPBE start each run, seed its spins, and print the charges of r²SCAN+rVV10's orbitals, which they then hold still. Their energies and forces, of which VASP can warn, aren't used. HSE06's exact exchange is on VASP's coarser grid (PRECFOCK = Fast), which by an estimate puts about 1% of such cases off by 0.02 to 0.05 eV, or over 10% of a small value.", "search": "Paths were searched with the potential PET-MAD (PET-MAD-S 1.6, learned from r²SCAN without spin), with D3(BJ) added. From 1 choice of reacting atoms it relaxed 182 poses with the bonds half made, tried to climb from 11 of them to saddles, and drove the bonds from 16 other starts, and found 14 paths, repeats included. 4 of the lowest paths were then tried in DFT. The record gives one that runs downhill from the gas if there is one, and otherwise the lowest, preferring those without side reactions. Each saddle has a negative curvature in DFT, and was followed down on both sides. A lower path, or another reaction altogether, may exist. Any barrier between the gas and the path's start wasn't searched for in DFT. Beside those counts, a second search from 31 new starts, with another learned potential, offered DFT two further paths. The lowest product was also sought by a second search, from new starts. Adsorbed forms were then sought again, by 238 relaxations on PET-MAD, this time also keeping those in which a proton passes to a base. DFT relaxed 1 of the new forms, which gave the adsorbed complex.", "clusters": "A value “on a cluster” is the slab's in HSE06-D3(BJ), plus the named method's less HSE06-D3(BJ)'s on H10F3N3Si2, which is cut from each structure around the reacting atoms, with H on its 7 cut bonds. A gas is its own cluster. Those runs are PySCF's, all-electron and scalar-relativistic (X2C), with density fitting and no counterpoise correction. The functionals are in x2c-TZVPPall with added diffuse functions, and the VV10 and rVV10 terms are evaluated on densities that were converged without them. CCSD(T) is on restricted Hartree–Fock orbitals in x2c-TZVPPall, with a frozen core, and without the empty natural orbitals that MP2 and HSE06 hardly fill. MP2 adds those orbitals and the step to x2c-QZVPPall with diffuse functions, without extrapolating. Whatever the cluster leaves out, such as most of a molecule's binding by dispersion, stays the hybrid's. As a test of the cut, the change from r²SCAN+rVV10 to HSE06-D3(BJ) in the barrier differs by 0.02 eV between cluster and slab, or 2% of that value. In six steps of deposition, ωB97M-V's values on a cluster lay a mean 0.07 eV (6%) from its values on the whole slab in our DFT code, mostly binding more, and 0.19 eV (25%) for one adsorption.", "zero_point_terms": "They are harmonic, from the vibrations of 11 atoms at and around the reacting bonds, with all the others held. DFT's are from central differences of 0.03 Å, which soften the turning of an X–H, so that a free H₂'s or HF's reads up to about 200i cm⁻¹. "}, "known_errors": ["Where 17 saddles from the same search were set against experiments, mostly for small molecules on silicon and metals, r²SCAN+rVV10's energy from the gas was off by 0.38 eV on average (70% of their mean size), and too low in 16. Against seven measured activation energies of eliminations from silanes, halodisilanes and germanes in the gas, r²SCAN+rVV10 with zero-point terms was off by 0.18 eV on average (8%), and missed our mark on the changes between like reactions (0.28 eV off, or about 100% of their mean size). On those molecules ωB97M-V (7%) and CCSD(T) (5%) met our marks. The highest step of one atom's removal didn't predict the measured activation energies of eight whole etches of Si and SiO₂, and missed our mark. Three of those, all by halogens or their atoms, had a stage for which no path to a stable product was found, and the other five were off by 0.8 eV on average (about 80%). These checks, and any counts of repeated searches, are from calculations in our DFT code, another code. The quickest 26 of 28 steps that were searched afresh in both codes had the same sort of outcome, though in one a search found only a part of the path. Their r²SCAN+rVV10 barriers and other energies differed by a mean 0.018 eV (under 2%), and by at most 0.05 eV but for two reaction energies (0.13 and 0.28 eV), whose searches probably found different products. The other 2 weren't compared.", "In a random 44 steps with a whole barrier, a harder search from another seed moved that by a mean 0.04 eV (3%), and lowered no highest saddle by over 0.05 eV, but in two it found only a barrier 0.3 or 0.5 eV (5 or 48%) higher. Of eight with a partial or stray path, it lowered one by 1.05 eV (75% of those barriers' mean). Of 11 with no barrier, it gave a saddle in one. ", "Energies are electronic ones, extrapolated to no smearing, with no zero-point, thermal or entropy terms and no spin–orbit coupling. They hold for this slab and coverage, and the slab's size wasn't varied for this case.", "A lower adsorbed form may still lie nearby. "], "doubts": ["Some of these results are doubtful; see the notes after them."], "reacting_bonds": {"mechanism_searched": "The reacting Si atom gains F, and its N gains H. The proton goes by way of a second HF, which takes it and gives up one of its own. The learned potential found no product in which those two stay apart, so they may keep a dative bond (···).", "site_and_mechanism": "by a relay", "bonds_to_form": ["Si85–F150", "F152–H151", "N99–H153"], "bonds_to_break": ["F150–H151", "F152–H153"], "bonds_free_to_break_or_stay": ["Si85–N99"]}, "outcome": "Two saddles were found on the path. The step's largest rise is from the adsorbed complex to the products apart.", "values": [{"quantity": "barrier", "definition": "The energy of saddle 2 less that of the adsorbed complex. It's the path's largest rise from a minimum to a later saddle. The path itself starts 0.59 eV above the latter, and no barrier between those two was calculated.", "eV": {"r²SCAN+rVV10": 0.72, "CCSD(T) on a cluster": 0.93, "HSE06-D3(BJ)": 0.86, "rev-vdW-DF2": 0.75, "RPBE": 0.99, "ωB97M-V on a cluster": 0.82}, "agreement": "The slab's 3 methods with dispersion span 0.14 eV, or 19% of r²SCAN+rVV10's value.", "zero_point_term_to_add_eV": {"r²SCAN+rVV10": 0.05}}, {"quantity": "saddle's energy from the gas", "definition": "The energy of saddle 2 less that of the reactants apart. It's negative where the saddle lies below the gas's level.", "eV": {"r²SCAN+rVV10": -0.46, "CCSD(T) on a cluster": -0.03, "HSE06-D3(BJ)": -0.18, "rev-vdW-DF2": -0.31, "RPBE": 0.49, "ωB97M-V on a cluster": -0.2}, "agreement": "The slab's 3 methods with dispersion agree on the sign, and span 0.28 eV, or 61% of r²SCAN+rVV10's value. RPBE, without dispersion, has the opposite sign to r²SCAN+rVV10.", "zero_point_term_to_add_eV": {"r²SCAN+rVV10": 0.19}}, {"quantity": "reverse barrier", "definition": "The energy of saddle 1 less that of intermediate 1. It's the largest such rise on the way back from the path's end.", "eV": {"r²SCAN+rVV10": 0.2, "CCSD(T) on a cluster": 0.18, "HSE06-D3(BJ)": 0.19, "rev-vdW-DF2": 0.22, "RPBE": 0.2, "ωB97M-V on a cluster": 0.23}, "agreement": "The slab's 3 methods with dispersion span 0.03 eV, or 15% of r²SCAN+rVV10's value.", "zero_point_term_to_add_eV": {"r²SCAN+rVV10": -0.1}}, {"quantity": "largest rise", "definition": "Each method's own largest rise from one state to a later one, between the reactants and the products, among the states that it calculated. In r²SCAN+rVV10 it's from the adsorbed complex to the products apart.", "eV": {"r²SCAN+rVV10": 1.38, "CCSD(T) on a cluster": 1.35, "HSE06-D3(BJ)": 1.38, "rev-vdW-DF2": 1.36, "RPBE": 1.31, "ωB97M-V on a cluster": 1.33}, "agreement": "The slab's 3 methods with dispersion span 0.02 eV, or 1% of r²SCAN+rVV10's value.", "zero_point_term_to_add_eV": {"r²SCAN+rVV10": 0.02}}, {"quantity": "adsorption energy", "definition": "The energy of the adsorbed complex less that of the reactants apart. It's negative where the gas binds, before it reacts. Only places near the reacting sites were searched.", "eV": {"r²SCAN+rVV10": -1.18, "CCSD(T) on a cluster": -0.97, "HSE06-D3(BJ)": -1.03, "rev-vdW-DF2": -1.06, "RPBE": -0.5, "ωB97M-V on a cluster": -1.02}, "agreement": "The slab's 3 methods with dispersion agree on the sign, and span 0.15 eV, or 13% of r²SCAN+rVV10's value. RPBE, without dispersion, has the same sign as r²SCAN+rVV10.", "zero_point_term_to_add_eV": {"r²SCAN+rVV10": 0.14}}, {"quantity": "reaction energy", "definition": "The energy of the products apart less that of the reactants apart. It's negative where the step releases energy. The surface after was relaxed from this path's end, and may not be in its lowest form.", "eV": {"r²SCAN+rVV10": 0.19, "CCSD(T) on a cluster": 0.38, "HSE06-D3(BJ)": 0.35, "rev-vdW-DF2": 0.3, "RPBE": 0.81, "ωB97M-V on a cluster": 0.31}, "agreement": "The slab's 3 methods with dispersion agree on the sign, and span 0.16 eV, or 84% of r²SCAN+rVV10's value. RPBE, without dispersion, has the same sign as r²SCAN+rVV10.", "zero_point_term_to_add_eV": {"r²SCAN+rVV10": 0.15}}, {"quantity": "reaction energy before anything leaves", "definition": "The energy of the path's end less that of the reactants apart.", "eV": {"r²SCAN+rVV10": -0.51, "CCSD(T) on a cluster": -0.16, "HSE06-D3(BJ)": -0.25, "rev-vdW-DF2": -0.34, "RPBE": 0.45, "ωB97M-V on a cluster": -0.28}, "agreement": "The slab's 3 methods with dispersion agree on the sign, and span 0.26 eV, or 51% of r²SCAN+rVV10's value. RPBE, without dispersion, has the opposite sign to r²SCAN+rVV10.", "zero_point_term_to_add_eV": {"r²SCAN+rVV10": 0.23}}, {"quantity": "desorption energy of what leaves", "definition": "The energy of the products apart less that of the path's end. It includes the surface's relaxation afterwards, and no barrier to it was searched for.", "eV": {"r²SCAN+rVV10": 0.71, "CCSD(T) on a cluster": 0.55, "HSE06-D3(BJ)": 0.6, "rev-vdW-DF2": 0.64, "RPBE": 0.36, "ωB97M-V on a cluster": 0.59}, "agreement": "The slab's 3 methods with dispersion agree on the sign, and span 0.11 eV, or 15% of r²SCAN+rVV10's value. RPBE, without dispersion, has the same sign as r²SCAN+rVV10.", "zero_point_term_to_add_eV": {"r²SCAN+rVV10": -0.07}}], "rate_constants": {"about": "log₁₀ of rates in s⁻¹ over one saddle at one site, by harmonic transition-state theory. Each takes its method's energies, and r²SCAN+rVV10's quantum vibrations of the atoms that the zero-point terms cover, with those under 50 cm⁻¹ raised to that. The spread is that of the methods with dispersion. It isn't the whole error, since tunnelling, other paths, anharmonic motion and the other atoms' entropy are left out. None is given where a barrier is too low for the theory, or from a molecule that the method binds by under 3kT. They haven't been checked against measurements, and aren't rates of growth or etching.", "tables": [{"of": "From the adsorbed complex over saddle 2. The molecule can desorb instead, so this doesn't rank gases by how readily they react. The products lie above this saddle, so the whole step can be far slower.", "rates": [{"celsius": 25, "log10_per_second": {"r²SCAN+rVV10": -1.1, "CCSD(T) on a cluster": -4.7, "HSE06-D3(BJ)": -3.4, "rev-vdW-DF2": -1.5, "RPBE": -5.5, "ωB97M-V on a cluster": -2.7}, "spread_in_decades": 3.6}, {"celsius": 250, "log10_per_second": {"r²SCAN+rVV10": 4.4, "CCSD(T) on a cluster": 2.4, "HSE06-D3(BJ)": 3.1, "rev-vdW-DF2": 4.2, "RPBE": 1.9, "ωB97M-V on a cluster": 3.5}, "spread_in_decades": 2.0}, {"celsius": 600, "log10_per_second": {"r²SCAN+rVV10": 7.3, "CCSD(T) on a cluster": 6.1, "HSE06-D3(BJ)": 6.5, "rev-vdW-DF2": 7.2, "RPBE": 5.8, "ωB97M-V on a cluster": 6.7}, "spread_in_decades": 1.2}]}, {"of": "Backwards from intermediate 1 over saddle 1. The molecule can desorb instead, so this doesn't rank gases by how readily they react.", "rates": [{"celsius": 25, "log10_per_second": {"r²SCAN+rVV10": 11.0, "CCSD(T) on a cluster": 11.4, "HSE06-D3(BJ)": 11.2, "rev-vdW-DF2": 10.7, "RPBE": 11.0, "ωB97M-V on a cluster": 10.5}, "spread_in_decades": 0.9}, {"celsius": 250, "log10_per_second": {"r²SCAN+rVV10": 11.9, "CCSD(T) on a cluster": 12.1, "HSE06-D3(BJ)": 12.0, "rev-vdW-DF2": 11.7, "RPBE": 11.9, "ωB97M-V on a cluster": 11.6}, "spread_in_decades": 0.5}, {"celsius": 600, "log10_per_second": {"r²SCAN+rVV10": null, "CCSD(T) on a cluster": null, "HSE06-D3(BJ)": null, "rev-vdW-DF2": 12.3, "RPBE": null, "ωB97M-V on a cluster": 12.3}}]}]}, "notes": ["A separate search over sites and conformers found no product of this equation alone that lies more than 0.05 eV below this path's."], "states": {"about": "All of these are r²SCAN+rVV10's, unless a key names another method. An atom's number is its place in the cell, and a bonded neighbour is any atom within about 1.3 times the sum of the covalent radii, which at a saddle can be a mere contact. Energies count from the surface before the step, with any arriving gas far away. An imaginary wavenumber is from DFT's curvature along a direction that the optimiser's model gave, so its size is roughly a lower limit. Stiff vibrations are the harmonic ones above 1300 cm⁻¹, of the atoms around the reacting bonds alone. A slab's gap and edges are those of the whole thin slab at its k-points, surface states and underside included, so they aren't the material's own. Where a molecule has no bound empty level, its LUMO is a state of its box. The dipole is the whole cell's, and is positive where its positive end is on top. Bader's charges are from VASP's smooth valence density, in basins that critic2 found, and in tests lay up to 0.23 e from those of our DFT code (about 6% of Si's, and 10% of H's). ", "in_order": [{"state": "the surface before the step", "is": "a minimum", "lengths_Å": {"Si85–N99": 1.71}, "stiff_vibrations_per_cm": [3399], "bonded_neighbours_Å": {"Si85": "F149 1.60, N99 1.71, N94 1.71, N79 1.72", "N99": "H132 1.02, Si85 1.71, Si72 1.73"}, "bader_charges_e": {"Si85": 3.15, "N99": -2.0}, "gap_eV": {"r²SCAN+rVV10": 4.62, "HSE06-D3(BJ)": 4.99}, "band_edges_from_the_vacuum_eV": {"r²SCAN+rVV10": {"highest_filled": -6.56, "lowest_empty": -1.94}, "HSE06-D3(BJ)": {"highest_filled": -7.22, "lowest_empty": -2.22}}, "dipole_e_Å": -1.18, "angles_deg": {"Si85–N99–Si72": 125}}, {"state": "the first arriving gas", "is": "a molecule of HF", "lengths_Å": {"F150–H151": 0.92}, "stiff_vibrations_per_cm": [4055], "bonded_neighbours_Å": {"F150": "H151 0.92", "H151": "F150 0.92"}, "bader_charges_e": {"F150": -0.77, "H151": 0.77}, "homo_lumo_gap_eV": {"r²SCAN+rVV10": 9.72, "HSE06-D3(BJ)": 10.73}}, {"state": "the second arriving gas", "is": "a molecule of HF", "lengths_Å": {"F152–H153": 0.92}, "stiff_vibrations_per_cm": [4055], "bonded_neighbours_Å": {"F152": "H153 0.92", "H153": "F152 0.92"}, "bader_charges_e": {"F152": -0.77, "H153": 0.77}, "homo_lumo_gap_eV": {"r²SCAN+rVV10": 9.72, "HSE06-D3(BJ)": 10.73}}, {"state": "the adsorbed complex", "is": "a minimum off the path, the lowest that was found with the gas whole, which may lie at another site", "energy_eV": -1.18, "lengths_Å": {"F152–H151": 3.15, "F150–H151": 1.01, "F152–H153": 0.96, "H151–O143": 1.41, "F152–H141": 1.9}, "stiff_vibrations_per_cm": [2463, 3239, 3451], "bonded_neighbours_Å": {"H141": "O138 0.97", "O143": "H146 1.00, Si91 1.66", "F150": "H151 1.01", "H151": "F150 1.01", "F152": "H153 0.96", "H153": "F152 0.96"}, "bader_charges_e": {"H141": 0.68, "O143": -1.48, "F150": -0.79, "H151": 0.75, "F152": -0.81, "H153": 0.79, "sum over the atoms from the gas": -0.06}, "gap_eV": {"r²SCAN+rVV10": 4.63, "HSE06-D3(BJ)": 5.03}, "dipole_e_Å": -1.17}, {"state": "the path's start", "is": "a minimum", "energy_eV": -0.6, "lengths_Å": {"Si85–F150": 3.39, "F152–H151": 1.73, "N99–H153": 1.67, "F150–H151": 0.94, "F152–H153": 1.0, "Si85–N99": 1.73}}, {"state": "saddle 1", "is": "a saddle", "energy_eV": -0.59, "lengths_Å": {"Si85–F150": 3.34, "F152–H151": 1.64, "N99–H153": 1.37, "F150–H151": 0.95, "F152–H153": 1.12, "Si85–N99": 1.76}, "angles_deg": {"H151–F150–Si85": 68, "N99–Si85–F150": 65, "F150–H151–F152": 157, "H153–F152–H151": 91, "F152–H153–N99": 164, "Si85–N99–H153": 94}, "imaginary_wavenumber_per_cm": 319, "stiff_vibrations_per_cm": [1426, 1464, 3361, 3484], "bonded_neighbours_Å": {"Si85": "F149 1.60, N94 1.69, N79 1.70, N99 1.76", "N99": "H132 1.03, Si85 1.76, Si72 1.80", "F150": "H151 0.95", "H151": "F150 0.95", "F152": "H153 1.12", "H153": "F152 1.12"}, "bader_charges_e": {"Si85": 3.14, "N99": -1.93, "F150": -0.88, "H151": 0.86, "F152": -0.77, "H153": 0.64}, "gap_eV": {"r²SCAN+rVV10": 4.63, "HSE06-D3(BJ)": 5.0}, "dipole_e_Å": -1.08}, {"state": "intermediate 1", "is": "a minimum", "energy_eV": -0.78, "lengths_Å": {"Si85–F150": 3.14, "F152–H151": 1.37, "N99–H153": 1.04, "F150–H151": 1.01, "F152–H153": 1.9, "Si85–N99": 1.81}, "stiff_vibrations_per_cm": [1555, 2448, 3121, 3320], "bonded_neighbours_Å": {"Si85": "F149 1.58, N94 1.68, N79 1.69, N99 1.81", "N99": "H132 1.03, H153 1.04, Si85 1.81, Si72 1.85", "F150": "H151 1.01", "H151": "F150 1.01", "F152": "none", "H153": "N99 1.04"}, "bader_charges_e": {"Si85": 3.14, "N99": -1.83, "F150": -0.82, "H151": 0.77, "F152": -0.8, "H153": 0.54}, "gap_eV": {"r²SCAN+rVV10": 4.62, "HSE06-D3(BJ)": 4.99}, "dipole_e_Å": -1.39}, {"state": "saddle 2", "is": "a saddle", "energy_eV": -0.46, "lengths_Å": {"Si85–F150": 2.12, "F152–H151": 1.02, "N99–H153": 1.04, "F150–H151": 1.35, "F152–H153": 2.42, "Si85–N99": 1.83}, "angles_deg": {"H151–F150–Si85": 104, "N99–Si85–F150": 74, "F150–H151–F152": 167, "H153–F152–H151": 66, "F152–H153–N99": 135, "Si85–N99–H153": 108}, "stiff_vibrations_per_cm": [1565, 2350, 3192, 3278], "bonded_neighbours_Å": {"Si85": "F149 1.61, F150 2.12, N94 1.70, N79 1.77, N99 1.83", "N99": "H132 1.03, H153 1.04, Si72 1.80, Si85 1.83", "F150": "Si85 2.12", "H151": "F152 1.02", "F152": "H151 1.02", "H153": "N99 1.04"}, "bader_charges_e": {"Si85": 3.15, "N99": -1.8, "F150": -0.82, "H151": 0.77, "F152": -0.81, "H153": 0.52}, "gap_eV": {"r²SCAN+rVV10": 4.63, "HSE06-D3(BJ)": 5.0}, "dipole_e_Å": -1.13}, {"state": "the path's end", "is": "a minimum", "energy_eV": -0.51, "lengths_Å": {"Si85–F150": 1.81, "F152–H151": 0.97, "N99–H153": 1.04, "F150–H151": 1.5, "F152–H153": 2.73, "Si85–N99": 1.87}, "stiff_vibrations_per_cm": [1591, 3081, 3142, 3264], "bonded_neighbours_Å": {"Si85": "F149 1.64, F150 1.81, N94 1.72, N79 1.81, N99 1.87", "N99": "H132 1.03, H153 1.04, Si72 1.78, Si85 1.87", "F150": "Si85 1.81", "H151": "F152 0.97", "F152": "H151 0.97", "H153": "N99 1.04"}, "bader_charges_e": {"Si85": 3.17, "N99": -1.78, "F150": -0.84, "H151": 0.78, "F152": -0.81, "H153": 0.52}, "gap_eV": {"r²SCAN+rVV10": 4.59, "HSE06-D3(BJ)": 5.0}, "dipole_e_Å": -0.89}, {"state": "the surface after the step", "is": "a minimum", "lengths_Å": {"Si85–F150": 1.7, "N99–H153": 1.03, "Si85–N99": 1.9}, "stiff_vibrations_per_cm": [1591, 3229, 3284], "bonded_neighbours_Å": {"Si85": "F149 1.65, F150 1.70, N94 1.73, N79 1.84, N99 1.90", "N99": "H132 1.03, H153 1.03, Si72 1.77, Si85 1.90", "F150": "Si85 1.70", "H153": "N99 1.03"}, "bader_charges_e": {"Si85": 3.18, "N99": -1.78, "F150": -0.86, "H153": 0.51}, "gap_eV": {"r²SCAN+rVV10": 4.58, "HSE06-D3(BJ)": 5.01}, "band_edges_from_the_vacuum_eV": {"r²SCAN+rVV10": {"highest_filled": -6.18, "lowest_empty": -1.6}, "HSE06-D3(BJ)": {"highest_filled": -6.82, "lowest_empty": -1.8}}, "dipole_e_Å": -0.87}, {"state": "the leaving gas", "is": "a molecule of HF", "lengths_Å": {"F152–H151": 0.92}, "stiff_vibrations_per_cm": [4050], "bonded_neighbours_Å": {"H151": "F152 0.92", "F152": "H151 0.92"}, "bader_charges_e": {"H151": 0.75, "F152": -0.75}, "homo_lumo_gap_eV": {"r²SCAN+rVV10": 9.72, "HSE06-D3(BJ)": 10.72}}]}, "structures": {"about": "Positions in Å of the reacting groups and the atoms that hold them, with the vacuum along +z. The minima and saddles are r²SCAN+rVV10's. The slab is periodic in its plane, so two bonded atoms may be printed a cell apart.", "the path's start": "Si72 -1.15 2.37 11.58; N79 2.00 1.40 11.51; Si85 1.62 2.25 12.94; N94 2.21 3.83 13.12; N99 -0.11 2.26 13.01; H132 -0.48 2.91 13.70; F149 2.21 1.44 14.19; F150 0.39 2.80 16.05; H151 0.41 1.88 15.84; F152 -0.06 0.48 14.95; H153 -0.12 1.00 14.10", "saddle 1": "Si72 -1.16 2.37 11.57; N79 2.00 1.39 11.51; Si85 1.66 2.25 12.93; N94 2.21 3.83 13.11; N99 -0.10 2.25 13.03; H132 -0.44 2.96 13.68; F149 2.24 1.43 14.18; F150 0.39 2.75 15.99; H151 0.35 1.83 15.73; F152 -0.08 0.54 14.81; H153 -0.16 1.19 13.90", "saddle 2": "Si72 -1.21 2.41 11.48; N79 1.94 1.40 11.59; Si85 1.63 2.20 13.14; N94 2.22 3.79 13.12; N99 -0.19 2.35 12.96; H132 -0.44 3.17 13.53; F149 2.49 1.22 14.07; F150 0.88 2.53 15.09; H151 0.42 1.32 15.47; F152 -0.03 0.40 15.54; H153 -0.63 1.60 13.53", "the path's end": "Si72 -1.21 2.42 11.47; N79 1.92 1.39 11.62; Si85 1.63 2.15 13.23; N94 2.23 3.77 13.15; N99 -0.20 2.39 12.94; H132 -0.43 3.24 13.48; F149 2.73 1.19 13.98; F150 0.98 2.21 14.91; H151 0.45 0.91 15.46; F152 -0.06 0.11 15.66; H153 -0.69 1.69 13.53"}, "notes_on_the_results": {"doubts": ["The crystal's own narrow channels run straight through the slab, to its held back. Its lowest empty level lies at its back.", "The path's start lies 0.59 eV above the adsorbed complex. No path up to it was converged, so a higher saddle may lie there."]}, "run_times": ["search for the lowest product with the learned potential PET-MAD and D3(BJ), 3 runs (151 to 153 atoms): 343 to 726 s each on 16 vCPUs (AMD EPYC, Intel Xeon).", "search for the step's paths with the learned potential PET-MAD and D3(BJ) (153 atoms): 6,994 s on 16 vCPUs (AMD EPYC).", "starts for a second search with the learned potential PET-MAD and D3(BJ) (153 atoms): 727 s on 8 vCPUs (AMD EPYC).", "searches for saddles and their ends with a learned potential, and not DFT (153 atoms): 127 s on one shared H100.", "single points on a second search's paths with the learned potential PET-MAD and D3(BJ) (153 atoms): 436 s on 4 vCPUs (AMD EPYC).", "first guesses at the step's saddles with the learned potential PET-MAD and D3(BJ) (151 atoms): 692 s on 16 vCPUs (AMD EPYC).", "relaxations with a learned potential, and not DFT (151 atoms): 24 s on one shared H100.", "checks of the proposed structures with the learned potential PET-MAD and D3(BJ) (151 atoms): 22 s on 8 vCPUs (Intel Xeon).", "search for adsorbed complexes with the learned potential PET-MAD and D3(BJ), 2 runs (153 atoms): 762 to 1,215 s each on 16 vCPUs (Intel Xeon).", "single points of a molecule or a capped cluster in HSE06-D3(BJ), ωB97M-V, r²SCAN+rVV10, in a triple-zeta basis, in PySCF, 9 runs (2 to 18 atoms): 6 to 126 s each on 8 vCPUs (AMD EPYC, Intel Xeon).", "CCSD(T) of a molecule or a capped cluster in a triple-zeta basis, with MP2 in a quadruple-zeta one, in PySCF, 3 runs (2 to 14 atoms): 6 to 154 s each on 8 vCPUs (AMD EPYC, Intel Xeon).", "CCSD(T) of a molecule or a capped cluster in a triple-zeta basis, with MP2 in a quadruple-zeta one, in PySCF, 6 runs (16 to 18 atoms): 231 to 745 s each on 16 vCPUs (AMD EPYC, Intel Xeon)."]}